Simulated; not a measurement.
{"material": "TiSi₂ on 4H-SiC(0001)", "family": "contacts to silicon carbide", "design": {"semiconductor": "4H-SiC", "face": "(0001)", "contact": "TiSi2"}, "name": "TiSi₂ on 4H-SiC(0001)", "semiconductor": "4H-SiC", "semiconductor_face": "(0001)", "contact": "TiSi2", "contact_structure": "C54", "contact_space_group": "Fddd", "spin": "none, so any magnetic order is left out", "terminating_element": null, "segregated_element": null, "method": "Periodic cells of alternating semiconductor and contact, each with two interfaces and its own orientation of the contact, which takes the strain. The learned potential PET-MAD chose each cell's endings and arrangement. Our DFT code then relaxed all but the semiconductor's middle in r²SCAN (PAW, 480 eV). A barrier joins r²SCAN's Fermi level to the bulk's HSE06 band edges through the electrostatic potential in that middle, with spin–orbit coupling in the valence edge. It is the named face's, and the interface energy is the mean of that face's and the opposite one's. The interface energy is against the bulk semiconductor and the strained contact, whose strain energy is the learned potential's, at the chemical potentials given, which are in the middle of any range that is left free, and against the pure element for any added atoms. That with no reservoir has each cell at the potentials that favour it least, of those that the two crystals allow. A relaxation has settled once its forces are under 0.12 eV/Å and the next step promises under 0.03 eV, or once they are under 0.35 eV/Å and two steps have gained under 0.03 eV.", "check_against_measurements": {"summary": "This method failed its comparison with measurements on such contacts. Against 8 published barriers of cleanly laid or reacted contacts on bare 6H-SiC, it was 0.39 eV off (root mean square), and 0.18 eV too high on average. Seven more, on oxygen-covered 3C-SiC, were 0.71 eV too low. Over all 15, the difference between two contacts was 0.51 eV off, which is worse than the 0.41 eV of predicting none, and had the right sign in only 12 of 23 pairs that differ by 0.2 eV or more. Most compounds, and interface energies, are unchecked. The calculated gaps are 0.11 to 0.14 eV under the measured ones in Hara's thesis (Kyoto University). So these values are this method's, and aren't known to be a real contact's.", "properties": {}}, "notes": ["on this polar face the barrier is rough, as the potential's slope in the semiconductor's middle is followed in a straight line to the face", "every interface is clean and at 0 K; the search lets the outer 3 to 4 Å of each crystal mix, which for a reactive metal can take up most or all of the contact, as that may be only 11 Å thick", "the search is short and can miss the lowest arrangement, and the barriers have no image lowering or band bending", "the k-mesh is shifted to leave out the zone's centre, so states at a band's very edge aren't sampled; a negative barrier means that the Fermi level lies in the band, and its size is rough", "VASP supplied the band edges' small steps from the k-mesh to the true extrema, and the spin–orbit shift", "the search could add or remove outer atoms, so the element that meets the contact needn't be the one that usually ends this face"], "electron_barrier_eV": 1.32, "hole_barrier_eV": 1.82, "hse06_band_gap_eV": 3.14, "interface_energy_J_per_m2": 2.33, "interface_energy_with_no_reservoir_J_per_m2": 2.52, "values_are": "means over the cells", "cells_without_a_result": 0, "barrier_standard_error_eV": 0.16, "barrier_standard_error_is": "from the 0.27 eV by which such a contact's cells usually scatter", "chemical_potentials_against_the_elements_eV": {"Si": -0.36, "C": -0.36, "Ti": -0.87}, "cells": [{"contact_face": "(001)", "contact_strains_percent": [-1.1, -1.7], "area_angstrom2": 57.4, "formula": "C64Si111Ti24", "electron_barrier_eV": 1.49, "hole_barrier_eV": 1.65, "interface_energy_J_per_m2": 2.34, "rough_electron_barrier_at_the_opposite_face_eV": 1.05, "k_mesh": [4, 4, 1], "largest_force_eV_per_angstrom": 0.084, "relaxation_settled": true, "thickest_mixed_layer_angstrom": 0.0, "contact_atoms": 72, "contact_atoms_over_3.6_angstrom_from_the_semiconductors": 52, "structure_from_the_learned_potential": {"lattice_angstrom": [[-1.538, 7.991, 0.0], [-6.152, -5.327, 0.0], [-1.578, -0.917, 40.263]], "species": ["Si", "Si", "Si", "Si", "Si", "Si", "Ti", "Ti", "Ti", "Ti", "Si", "Si", "Si", "Si", "Si", "Ti", "Si", "Ti", "C", "C", "C", "C", "C", "C", "C", "Si", "Si", "Si", "Si", "Si", "Si", "Si", "C", "C", "C", "C", "C", "C", "C", "Si", "Si", "Si", "Si", "Si", "Si", "Si", "C", "C", "C", "C", "C", "C", "C", "Si", "Si", "Si", "Si", "Si", "Si", "Si", "C", "C", "C", "C", "C", "C", "C", "Si", "Si", "Si", "Si", "Si", "Si", "Si", "C", "C", "C", "C", "C", "C", "C", "Si", "Si", "Si", "Si", "Si", "Si", "Si", "C", "C", "C", "C", "C", "C", "C", "Si", "Si", "Si", "Si", "Si", "Si", "Si", "C", "C", "C", "C", "C", "C", "C", "Si", "Si", "Si", "Si", "Si", "Si", "Si", "C", "C", "C", "C", "C", "C", "C", "Si", "Si", "Si", "Si", "Si", "Si", "Si", "C", "C", "C", "C", "C", "C", "C", "Si", "Si", "Si", "Si", "Si", "Si", "Si", "C", "Si", "Si", "Si", "Ti", "Si", "Ti", "Ti", "Si", "Si", "Ti", "Si", "Si", "Si", "Si", "Ti", "Ti", "Si", "Si", "Ti", "Ti", "Ti", "Si", "Si", "Si", "Si", "Si", "Si", "Ti", "Ti", "Ti", "Si", "Si", "Si", "Si", "Si", "Si", "Ti", "Ti", "Ti", "Si", "Si", "Si", "Si", "Si", "Si", "Ti", "Ti", "Ti", "Si", "Si", "Si", "Si", "Si", "Si"], "cartesian_positions_angstrom": [[-5.954, 3.054, -14.59], [-3.284, 2.278, -14.59], [-1.771, 6.669, -14.522], [-1.314, 3.989, -14.491], [-2.827, -0.533, -14.452], [-4.89, -2.116, -14.432], [-3.918, 4.883, -14.446], [-5.324, 0.445, -14.438], [-0.77, 1.335, -14.376], [-4.618, 2.663, -12.496], [-6.625, 0.742, -12.322], [-4.061, -3.008, -12.318], [-3.646, 0.343, -12.306], [-2.672, 4.58, -12.302], [-2.1, 2.233, -12.271], [-1.478, -0.942, -12.28], [-7.127, 3.094, -12.253], [-6.218, -1.716, -12.162], [-3.062, 5.318, -10.453], [-6.188, -0.003, -10.45], [-3.081, -0.027, -10.435], [-4.617, -2.626, -10.435], [-1.503, 2.628, -10.395], [-0.021, 0.026, -10.398], [-4.61, 2.656, -10.315], [-4.608, 4.424, -9.788], [-4.62, -0.871, -9.788], [-6.138, 1.781, -9.772], [-3.09, 1.774, -9.758], [-1.547, 4.433, -9.759], [-6.144, -3.558, -9.745], [-1.539, -0.899, -9.726], [-4.624, -0.882, -7.894], [-4.615, 4.454, -7.886], [-1.542, 4.43, -7.878], [-6.163, 1.765, -7.876], [-3.063, 1.764, -7.869], [-6.139, -3.55, -7.868], [-1.541, -0.893, -7.866], [-3.082, 3.547, -7.246], [-6.143, 3.546, -7.245], [-4.616, 0.889, -7.244], [-3.088, -1.777, -7.242], [-6.151, -1.775, -7.24], [-1.534, 6.205, -7.236], [-1.531, 0.891, -7.234], [-1.533, 0.886, -5.348], [-3.078, 3.551, -5.353], [-6.151, -1.775, -5.351], [-1.54, 6.212, -5.349], [-3.08, -1.773, -5.352], [-4.614, 0.887, -5.352], [-6.148, 3.55, -5.352], [-6.148, -3.553, -4.721], [-1.539, 4.437, -4.721], [-4.615, -0.886, -4.72], [-6.152, 1.775, -4.722], [-1.539, -0.89, -4.72], [-3.075, 1.774, -4.723], [-4.614, 4.44, -4.722], [-6.152, -3.552, -2.836], [-1.538, 4.44, -2.836], [-4.614, -0.888, -2.836], [-6.152, 1.776, -2.836], [-1.538, -0.888, -2.836], [-3.076, 1.776, -2.836], [-4.614, 4.44, -2.836], [-4.614, -2.664, -2.205], [-6.152, 0.0, -2.205], [-3.076, 0.0, -2.205], [-4.614, 2.664, -2.205], [0.0, 0.0, -2.205], [-1.538, 2.664, -2.205], [-3.076, 5.327, -2.205], [-4.614, -2.664, -0.312], [-6.152, 0.0, -0.312], [-3.076, 0.0, -0.312], [-4.614, 2.664, -0.312], [0.0, 0.0, -0.312], [-1.538, 2.664, -0.312], [-3.076, 5.327, -0.312], [-6.152, -3.552, 0.312], [-1.538, 4.44, 0.312], [-4.614, -0.888, 0.312], [-6.152, 1.776, 0.312], [-1.538, -0.888, 0.312], [-3.076, 1.776, 0.312], [-4.614, 4.44, 0.312], [-6.152, -3.552, 2.199], [-1.538, 4.44, 2.199], [-4.614, -0.888, 2.199], [-6.152, 1.776, 2.199], [-1.538, -0.888, 2.199], [-3.076, 1.776, 2.199], [-4.614, 4.44, 2.199], [-1.538, 0.888, 2.83], [-3.076, 3.552, 2.83], [-6.152, -1.776, 2.83], [-1.538, 6.215, 2.83], [-3.076, -1.776, 2.83], [-4.614, 0.888, 2.83], [-6.152, 3.552, 2.83], [-1.535, 0.892, 4.725], [-3.077, 3.553, 4.729], [-6.149, -1.773, 4.726], [-1.536, 6.219, 4.725], [-3.076, -1.776, 4.728], [-4.613, 0.885, 4.73], [-6.151, 3.55, 4.729], [-6.148, -3.546, 5.348], [-1.537, 4.443, 5.344], [-4.612, -0.891, 5.358], [-6.149, 1.774, 5.354], [-1.538, -0.884, 5.342], [-3.076, 1.775, 5.347], [-4.618, 4.44, 5.353], [-1.538, -0.88, 7.225], [-1.537, 4.443, 7.229], [-3.077, 1.773, 7.236], [-6.145, -3.539, 7.24], [-6.147, 1.773, 7.251], [-4.612, -0.896, 7.259], [-4.619, 4.444, 7.253], [-1.541, 2.668, 7.856], [-0.005, 0.012, 7.854], [-3.073, 5.338, 7.853], [-3.072, -0.003, 7.878], [-4.604, 2.668, 7.873], [-6.152, -0.011, 7.88], [-4.616, -2.664, 7.909], [-1.552, 2.665, 9.737], [-6.154, -5.309, 9.732], [-3.074, 5.335, 9.729], [-3.064, -0.01, 9.778], [-6.157, -0.014, 9.789], [-4.613, 2.665, 9.78], [-4.617, -2.665, 9.871], [-6.173, 1.776, 10.332], [-1.572, 4.429, 10.394], [-3.051, 1.76, 10.415], [-1.522, -0.884, 10.424], [-6.209, -3.564, 10.43], [-4.567, 4.444, 10.42], [-4.6, -0.865, 10.468], [-6.208, 1.742, 12.141], [-1.378, 1.38, 12.766], [-1.792, 3.967, 12.765], [-4.414, 4.867, 12.812], [-5.413, -2.263, 12.892], [-3.377, -0.514, 12.855], [-3.966, 2.174, 12.9], [-2.291, 6.686, 12.968], [-6.02, 0.214, 13.121], [-6.375, 3.275, 13.114], [-3.113, 4.418, 15.007], [-2.591, 1.786, 15.051], [-6.76, -1.862, 15.086], [-2.135, -0.943, 15.08], [-4.11, -2.634, 15.093], [-6.248, -4.461, 15.102], [-4.634, -0.037, 15.13], [-5.174, 2.602, 15.126], [-7.213, 0.896, 15.139], [-6.967, -0.473, 17.238], [-5.432, 3.968, 17.238], [-2.36, 0.422, 17.227], [-2.909, 3.065, 17.209], [-7.523, 2.172, 17.251], [-4.447, -1.401, 17.243], [-4.882, 1.334, 17.256], [-3.341, 5.763, 17.214], [-6.419, -3.101, 17.232], [-6.202, 1.75, 19.373], [-3.12, -1.806, 19.366], [-1.589, 2.639, 19.364], [-4.11, 3.553, 19.366], [-1.046, 0.005, 19.374], [-5.65, -0.883, 19.37], [-2.138, 5.273, 19.367], [-5.214, -3.609, 19.369], [-3.668, 0.831, 19.376], [-2.357, 6.633, 21.508], [-5.43, -2.246, 21.501], [-3.889, 2.193, 21.51], [-4.442, 4.825, 21.496], [-1.368, 1.275, 21.505], [-5.97, 0.387, 21.502], [-6.431, 3.113, 21.503], [-3.342, -0.439, 21.503], [-1.804, 4.0, 21.496], [-6.207, -4.442, 23.642], [-4.652, -0.049, 23.638], [-3.122, 4.41, 23.621], [-4.099, -2.678, 23.632], [-2.566, 1.771, 23.671], [-7.182, 0.864, 23.625], [-2.14, -0.932, 23.662], [-6.764, -1.816, 23.635], [-5.215, 2.632, 23.626]]}, "structure_relaxed_in_r2scan": {"lattice_angstrom": [[-1.538, 7.991, 0.0], [-6.152, -5.327, 0.0], [-1.599, -0.925, 40.314]], "species": ["Si", "Si", "Si", "Si", "Si", "Si", "Ti", "Ti", "Ti", "Ti", "Si", "Si", "Si", "Si", "Si", "Ti", "Si", "Ti", "C", "C", "C", "C", "C", "C", "C", "Si", "Si", "Si", "Si", "Si", "Si", "Si", "C", "C", "C", "C", "C", "C", "C", "Si", "Si", "Si", "Si", "Si", "Si", "Si", "C", "C", "C", "C", "C", "C", "C", "Si", "Si", "Si", "Si", "Si", "Si", "Si", "C", "C", "C", "C", "C", "C", "C", "Si", "Si", "Si", "Si", "Si", "Si", "Si", "C", "C", "C", "C", "C", "C", "C", "Si", "Si", "Si", "Si", "Si", "Si", "Si", "C", "C", "C", "C", "C", "C", "C", "Si", "Si", "Si", "Si", "Si", "Si", "Si", "C", "C", "C", "C", "C", "C", "C", "Si", "Si", "Si", "Si", "Si", "Si", "Si", "C", "C", "C", "C", "C", "C", "C", "Si", "Si", "Si", "Si", "Si", "Si", "Si", "C", "C", "C", "C", "C", "C", "C", "Si", "Si", "Si", "Si", "Si", "Si", "Si", "C", "Si", "Si", "Si", "Ti", "Si", "Ti", "Ti", "Si", "Si", "Ti", "Si", "Si", "Si", "Si", "Ti", "Ti", "Si", "Si", "Ti", "Ti", "Ti", "Si", "Si", "Si", "Si", "Si", "Si", "Ti", "Ti", "Ti", "Si", "Si", "Si", "Si", "Si", "Si", "Ti", "Ti", "Ti", "Si", "Si", "Si", "Si", "Si", "Si", "Ti", "Ti", "Ti", "Si", "Si", "Si", "Si", "Si", "Si"], "cartesian_positions_angstrom": [[-5.944, 3.075, -14.604], [-3.276, 2.266, -14.602], [-1.746, 6.695, -14.501], [-1.327, 3.971, -14.482], [-2.843, -0.517, -14.478], [-4.876, -2.128, -14.458], [-3.906, 4.892, -14.466], [-5.324, 0.452, -14.463], [-0.771, 1.336, -14.34], [-4.614, 2.665, -12.497], [-6.629, 0.744, -12.356], [-3.988, -2.919, -12.344], [-3.714, 0.254, -12.336], [-2.642, 4.568, -12.344], [-2.107, 2.192, -12.278], [-1.518, -0.939, -12.265], [-7.12, 3.119, -12.258], [-6.186, -1.722, -12.173], [-3.055, 5.319, -10.446], [-6.194, -0.004, -10.439], [-3.08, -0.028, -10.433], [-4.619, -2.627, -10.438], [-1.508, 2.624, -10.387], [-0.021, 0.027, -10.392], [-4.616, 2.652, -10.314], [-4.612, 4.421, -9.794], [-4.619, -0.873, -9.788], [-6.144, 1.784, -9.774], [-3.091, 1.776, -9.766], [-1.549, 4.432, -9.757], [-6.152, -3.561, -9.744], [-1.538, -0.898, -9.724], [-4.622, -0.88, -7.89], [-4.615, 4.455, -7.886], [-1.542, 4.43, -7.874], [-6.165, 1.766, -7.874], [-3.064, 1.766, -7.869], [-6.138, -3.547, -7.864], [-1.54, -0.89, -7.865], [-3.083, 3.548, -7.248], [-6.144, 3.549, -7.245], [-4.616, 0.891, -7.246], [-3.088, -1.776, -7.243], [-6.15, -1.774, -7.24], [-1.536, 6.207, -7.235], [-1.533, 0.894, -7.234], [-1.534, 0.886, -5.346], [-3.079, 3.552, -5.353], [-6.151, -1.774, -5.348], [-1.541, 6.213, -5.346], [-3.08, -1.772, -5.351], [-4.615, 0.887, -5.352], [-6.148, 3.55, -5.351], [-6.148, -3.552, -4.722], [-1.54, 4.438, -4.722], [-4.615, -0.886, -4.721], [-6.152, 1.775, -4.723], [-1.54, -0.889, -4.721], [-3.077, 1.775, -4.724], [-4.614, 4.44, -4.723], [-6.152, -3.552, -2.836], [-1.538, 4.44, -2.836], [-4.614, -0.888, -2.836], [-6.152, 1.776, -2.836], [-1.538, -0.888, -2.836], [-3.076, 1.776, -2.836], [-4.614, 4.44, -2.836], [-4.614, -2.664, -2.205], [-6.152, 0.0, -2.205], [-3.076, 0.0, -2.205], [-4.614, 2.664, -2.205], [0.0, 0.0, -2.205], [-1.538, 2.664, -2.205], [-3.076, 5.327, -2.205], [-4.614, -2.664, -0.312], [-6.152, 0.0, -0.312], [-3.076, 0.0, -0.312], [-4.614, 2.664, -0.312], [0.0, 0.0, -0.312], [-1.538, 2.664, -0.312], [-3.076, 5.327, -0.312], [-6.152, -3.552, 0.312], [-1.538, 4.44, 0.312], [-4.614, -0.888, 0.312], [-6.152, 1.776, 0.312], [-1.538, -0.888, 0.312], [-3.076, 1.776, 0.312], [-4.614, 4.44, 0.312], [-6.152, -3.552, 2.199], [-1.538, 4.44, 2.199], [-4.614, -0.888, 2.199], [-6.152, 1.776, 2.199], [-1.538, -0.888, 2.199], [-3.076, 1.776, 2.199], [-4.614, 4.44, 2.199], [-1.538, 0.888, 2.83], [-3.076, 3.552, 2.83], [-6.152, -1.776, 2.83], [-1.538, 6.215, 2.83], [-3.076, -1.776, 2.83], [-4.614, 0.888, 2.83], [-6.152, 3.552, 2.83], [-1.532, 0.892, 4.721], [-3.074, 3.553, 4.724], [-6.146, -1.773, 4.719], [-1.533, 6.217, 4.721], [-3.073, -1.774, 4.722], [-4.609, 0.886, 4.724], [-6.148, 3.55, 4.722], [-6.143, -3.546, 5.345], [-1.532, 4.441, 5.343], [-4.609, -0.889, 5.354], [-6.144, 1.774, 5.351], [-1.533, -0.884, 5.342], [-3.071, 1.776, 5.348], [-4.614, 4.442, 5.349], [-1.528, -0.882, 7.222], [-1.528, 4.439, 7.226], [-3.066, 1.773, 7.236], [-6.137, -3.54, 7.23], [-6.138, 1.774, 7.242], [-4.603, -0.889, 7.25], [-4.61, 4.445, 7.241], [-1.528, 2.663, 7.858], [0.008, 0.013, 7.85], [-3.063, 5.335, 7.849], [-3.06, -0.004, 7.877], [-4.595, 2.668, 7.869], [-6.145, -0.009, 7.874], [-4.606, -2.66, 7.892], [-1.525, 2.657, 9.74], [-6.134, -5.303, 9.72], [-3.059, 5.339, 9.724], [-3.046, -0.008, 9.776], [-6.151, -0.015, 9.779], [-4.597, 2.669, 9.778], [-4.597, -2.656, 9.845], [-6.164, 1.778, 10.33], [-1.567, 4.423, 10.384], [-3.036, 1.761, 10.415], [-1.491, -0.876, 10.436], [-6.167, -3.565, 10.433], [-4.554, 4.454, 10.408], [-4.591, -0.855, 10.449], [-6.242, 1.725, 12.142], [-1.386, 1.366, 12.802], [-1.817, 3.935, 12.764], [-4.455, 4.874, 12.803], [-5.458, -2.282, 12.954], [-3.458, -0.557, 12.893], [-4.004, 2.145, 12.916], [-2.289, 6.697, 12.972], [-6.014, 0.195, 13.111], [-6.425, 3.273, 13.09], [-3.141, 4.416, 15.006], [-2.612, 1.789, 15.046], [-6.804, -1.851, 15.103], [-2.154, -0.955, 15.073], [-4.12, -2.66, 15.106], [-6.263, -4.464, 15.112], [-4.664, -0.043, 15.148], [-5.222, 2.601, 15.126], [-7.212, 0.887, 15.136], [-6.987, -0.47, 17.263], [-5.442, 3.964, 17.266], [-2.377, 0.42, 17.231], [-2.907, 3.062, 17.22], [-7.518, 2.172, 17.257], [-4.449, -1.398, 17.26], [-4.916, 1.328, 17.266], [-3.372, 5.76, 17.224], [-6.446, -3.106, 17.246], [-6.216, 1.749, 19.39], [-3.137, -1.807, 19.384], [-1.603, 2.637, 19.38], [-4.129, 3.546, 19.385], [-1.069, 0.001, 19.38], [-5.674, -0.892, 19.39], [-2.148, 5.279, 19.382], [-5.22, -3.604, 19.389], [-3.672, 0.832, 19.386], [-2.375, 6.633, 21.538], [-5.443, -2.246, 21.532], [-3.898, 2.19, 21.541], [-4.444, 4.83, 21.526], [-1.373, 1.275, 21.526], [-5.977, 0.4, 21.53], [-6.446, 3.102, 21.535], [-3.361, -0.441, 21.525], [-1.827, 3.993, 21.525], [-6.22, -4.439, 23.656], [-4.668, -0.055, 23.648], [-3.137, 4.408, 23.656], [-4.118, -2.672, 23.666], [-2.584, 1.761, 23.717], [-7.224, 0.863, 23.658], [-2.149, -0.926, 23.71], [-6.771, -1.822, 23.663], [-5.2, 2.632, 23.66]]}}, {"contact_face": "(010)", "contact_strains_percent": [-1.7, -4.5], "area_angstrom2": 57.4, "formula": "C63Si97Ti21", "electron_barrier_eV": 1.06, "hole_barrier_eV": 2.08, "interface_energy_J_per_m2": 2.19, "rough_electron_barrier_at_the_opposite_face_eV": 1.08, "k_mesh": [4, 4, 1], "largest_force_eV_per_angstrom": 0.093, "relaxation_settled": true, "thickest_mixed_layer_angstrom": 0.0, "contact_atoms": 55, "contact_atoms_over_3.6_angstrom_from_the_semiconductors": 37, "structure_from_the_learned_potential": {"lattice_angstrom": [[-1.538, 7.991, 0.0], [-6.152, -5.327, 0.0], [-1.107, 3.269, 35.953]], "species": ["Ti", "Ti", "Ti", "Si", "Si", "Si", "Si", "Ti", "Ti", "Si", "Ti", "Si", "Si", "Si", "Ti", "C", "C", "C", "C", "C", "C", "C", "Si", "Si", "Si", "Si", "Si", "Si", "Si", "C", "C", "C", "C", "C", "C", "C", "Si", "Si", "Si", "Si", "Si", "Si", "Si", "C", "C", "C", "C", "C", "C", "C", "Si", "Si", "Si", "Si", "Si", "Si", "Si", "C", "C", "C", "C", "C", "C", "C", "Si", "Si", "Si", "Si", "Si", "Si", "Si", "C", "C", "C", "C", "C", "C", "C", "Si", "Si", "Si", "Si", "Si", "Si", "Si", "C", "C", "C", "C", "C", "C", "C", "Si", "Si", "Si", "Si", "Si", "Si", "Si", "C", "C", "C", "C", "C", "C", "C", "Si", "Si", "Si", "Si", "Si", "Si", "Si", "C", "C", "C", "C", "C", "C", "C", "Si", "Si", "Si", "Si", "Si", "Si", "Si", "C", "C", "C", "C", "C", "C", "C", "Si", "Si", "Si", "Si", "Si", "Si", "Si", "Ti", "Ti", "Si", "Si", "Si", "Si", "Ti", "Ti", "Ti", "Si", "Si", "Si", "Si", "Ti", "Ti", "Ti", "Si", "Si", "Si", "Si", "Si", "Si", "Ti", "Ti", "Ti", "Si", "Si", "Si", "Si", "Si", "Si", "Ti", "Ti", "Ti", "Si", "Si", "Si", "Si", "Si", "Si"], "cartesian_positions_angstrom": [[-2.868, -0.19, -14.729], [-1.28, 4.298, -14.557], [-5.944, 3.35, -14.486], [-4.314, 1.594, -13.948], [-5.956, -2.906, -13.879], [-2.691, 6.331, -13.797], [-5.063, -0.593, -13.524], [-2.105, 2.248, -12.717], [-3.612, -2.43, -12.577], [-0.384, 0.398, -12.509], [-6.588, 1.094, -12.458], [-4.555, 3.081, -12.222], [-2.66, 4.701, -12.209], [-2.878, -0.007, -12.192], [-6.22, -1.652, -11.676], [-7.658, 2.61, -10.518], [-4.636, -2.619, -10.465], [-1.519, 2.664, -10.408], [-3.108, 5.29, -10.398], [-6.179, 0.005, -10.369], [-4.629, 2.672, -10.353], [-3.051, 0.013, -10.319], [-6.133, -3.606, -9.813], [-1.505, -0.915, -9.808], [-3.05, 1.811, -9.773], [-4.674, 4.458, -9.765], [-6.15, 1.763, -9.759], [-4.592, -0.859, -9.732], [-1.582, 4.444, -9.687], [-6.144, -3.568, -7.908], [-1.524, -0.898, -7.904], [-4.627, 4.447, -7.877], [-3.075, 1.783, -7.881], [-6.158, 1.775, -7.875], [-4.616, -0.885, -7.86], [-1.544, 4.433, -7.833], [-1.535, 0.883, -7.26], [-3.07, -1.773, -7.243], [-6.148, -1.791, -7.243], [-6.154, 3.55, -7.241], [-4.612, 0.894, -7.239], [-3.09, 3.55, -7.23], [-1.537, 6.216, -7.229], [-1.537, 0.886, -5.362], [-3.081, 3.551, -5.345], [-6.15, -1.783, -5.353], [-1.538, 6.216, -5.344], [-3.071, -1.774, -5.353], [-4.613, 0.89, -5.35], [-6.152, 3.551, -5.351], [-6.152, -3.556, -4.723], [-1.538, 4.436, -4.723], [-4.613, -0.888, -4.725], [-6.151, 1.776, -4.72], [-1.537, -0.887, -4.721], [-3.074, 1.774, -4.723], [-4.616, 4.441, -4.721], [-6.152, -3.552, -2.836], [-1.538, 4.44, -2.836], [-4.614, -0.888, -2.836], [-6.152, 1.776, -2.836], [-1.538, -0.888, -2.836], [-3.076, 1.776, -2.836], [-4.614, 4.44, -2.836], [-4.614, -2.664, -2.205], [-6.152, 0.0, -2.205], [-3.076, 0.0, -2.205], [-4.614, 2.664, -2.205], [0.0, 0.0, -2.205], [-1.538, 2.664, -2.205], [-3.076, 5.327, -2.205], [-4.614, -2.664, -0.312], [-6.152, 0.0, -0.312], [-3.076, 0.0, -0.312], [-4.614, 2.664, -0.312], [0.0, 0.0, -0.312], [-1.538, 2.664, -0.312], [-3.076, 5.327, -0.312], [-6.152, -3.552, 0.312], [-1.538, 4.44, 0.312], [-4.614, -0.888, 0.312], [-6.152, 1.776, 0.312], [-1.538, -0.888, 0.312], [-3.076, 1.776, 0.312], [-4.614, 4.44, 0.312], [-6.152, -3.552, 2.199], [-1.538, 4.44, 2.199], [-4.614, -0.888, 2.199], [-6.152, 1.776, 2.199], [-1.538, -0.888, 2.199], [-3.076, 1.776, 2.199], [-4.614, 4.44, 2.199], [-1.538, 0.888, 2.83], [-3.076, 3.552, 2.83], [-6.152, -1.776, 2.83], [-1.538, 6.215, 2.83], [-3.076, -1.776, 2.83], [-4.614, 0.888, 2.83], [-6.152, 3.552, 2.83], [-1.538, 0.891, 4.732], [-3.073, 3.547, 4.729], [-6.15, -1.774, 4.731], [-1.542, 6.217, 4.733], [-3.075, -1.773, 4.725], [-4.61, 0.891, 4.73], [-6.153, 3.555, 4.725], [-6.152, -3.55, 5.35], [-1.54, 4.436, 5.348], [-4.609, -0.884, 5.346], [-6.151, 1.779, 5.338], [-1.544, -0.883, 5.353], [-3.072, 1.774, 5.362], [-4.611, 4.441, 5.336], [-4.606, 4.444, 7.219], [-6.149, 1.779, 7.225], [-4.608, -0.885, 7.241], [-1.541, 4.431, 7.245], [-1.551, -0.878, 7.253], [-6.148, -3.555, 7.251], [-3.071, 1.777, 7.278], [-4.598, -2.664, 7.846], [-6.152, 0.002, 7.841], [-3.078, 5.336, 7.86], [-4.622, 2.681, 7.853], [-1.537, 7.977, 7.86], [-1.523, 2.661, 7.893], [-3.088, -0.001, 7.918], [-6.168, -0.001, 9.716], [-4.579, -2.666, 9.731], [-3.079, 5.357, 9.749], [-7.674, 2.625, 9.753], [-4.639, 2.707, 9.754], [-1.502, 2.657, 9.84], [-3.12, 0.007, 9.852], [-6.038, -3.618, 10.349], [-1.547, 4.481, 10.35], [-6.135, 1.749, 10.372], [-3.12, 1.846, 10.375], [-4.587, 4.477, 10.414], [-4.711, -0.937, 10.422], [-1.53, -0.873, 10.484], [-1.363, 2.44, 12.223], [-3.348, 0.157, 12.23], [-2.998, -2.388, 12.734], [-5.892, 1.133, 12.712], [-1.785, 4.984, 12.735], [-5.131, -3.789, 12.786], [-4.015, 3.106, 13.016], [-0.848, -0.526, 13.128], [-5.439, -1.327, 13.192], [-2.395, 1.314, 14.169], [-6.265, 2.64, 14.497], [-1.568, 3.588, 14.564], [-3.225, -0.967, 14.595], [-3.177, 5.299, 15.114], [-4.694, 0.882, 15.15], [-6.277, -3.584, 15.184], [-0.87, -0.493, 15.859], [-3.952, 3.107, 15.82], [-5.48, -1.348, 15.875], [-7.02, 0.424, 16.437], [-2.417, 1.31, 16.584], [-3.939, -3.124, 16.435], [-1.632, 3.543, 17.231], [-3.184, -0.917, 17.248], [-6.255, 2.644, 17.188], [-3.169, 5.312, 17.962], [-4.728, 0.864, 17.972], [-6.247, -3.569, 17.976], [-0.881, -0.46, 18.56], [-3.943, 3.086, 18.509], [-5.482, -1.35, 18.562], [-2.412, 1.314, 19.368], [-3.934, -3.111, 19.269], [-7.028, 0.417, 19.299], [-3.175, -0.916, 20.107], [-6.255, 2.635, 19.962], [-1.614, 3.537, 20.058], [-3.153, 5.326, 20.611], [-4.717, 0.813, 20.666], [-6.22, -3.561, 20.631]]}, "structure_relaxed_in_r2scan": {"lattice_angstrom": [[-1.538, 7.991, 0.0], [-6.152, -5.327, 0.0], [-1.147, 3.224, 35.962]], "species": ["Ti", "Ti", "Ti", "Si", "Si", "Si", "Si", "Ti", "Ti", "Si", "Ti", "Si", "Si", "Si", "Ti", "C", "C", "C", "C", "C", "C", "C", "Si", "Si", "Si", "Si", "Si", "Si", "Si", "C", "C", "C", "C", "C", "C", "C", "Si", "Si", "Si", "Si", "Si", "Si", "Si", "C", "C", "C", "C", "C", "C", "C", "Si", "Si", "Si", "Si", "Si", "Si", "Si", "C", "C", "C", "C", "C", "C", "C", "Si", "Si", "Si", "Si", "Si", "Si", "Si", "C", "C", "C", "C", "C", "C", "C", "Si", "Si", "Si", "Si", "Si", "Si", "Si", "C", "C", "C", "C", "C", "C", "C", "Si", "Si", "Si", "Si", "Si", "Si", "Si", "C", "C", "C", "C", "C", "C", "C", "Si", "Si", "Si", "Si", "Si", "Si", "Si", "C", "C", "C", "C", "C", "C", "C", "Si", "Si", "Si", "Si", "Si", "Si", "Si", "C", "C", "C", "C", "C", "C", "C", "Si", "Si", "Si", "Si", "Si", "Si", "Si", "Ti", "Ti", "Si", "Si", "Si", "Si", "Ti", "Ti", "Ti", "Si", "Si", "Si", "Si", "Ti", "Ti", "Ti", "Si", "Si", "Si", "Si", "Si", "Si", "Ti", "Ti", "Ti", "Si", "Si", "Si", "Si", "Si", "Si", "Ti", "Ti", "Ti", "Si", "Si", "Si", "Si", "Si", "Si"], "cartesian_positions_angstrom": [[-2.837, -0.134, -14.751], [-1.261, 4.357, -14.515], [-5.916, 3.41, -14.477], [-4.301, 1.628, -13.976], [-5.963, -2.879, -13.948], [-2.7, 6.337, -13.82], [-5.033, -0.553, -13.534], [-2.102, 2.252, -12.723], [-3.619, -2.393, -12.601], [-0.36, 0.403, -12.574], [-6.535, 1.123, -12.442], [-4.522, 3.125, -12.226], [-2.729, 4.682, -12.228], [-3.0, 0.049, -12.185], [-6.198, -1.654, -11.707], [-7.671, 2.616, -10.513], [-4.634, -2.628, -10.461], [-1.517, 2.66, -10.402], [-3.085, 5.29, -10.395], [-6.187, -0.002, -10.368], [-4.642, 2.658, -10.363], [-3.056, -0.005, -10.308], [-6.14, -3.609, -9.815], [-1.505, -0.918, -9.806], [-3.056, 1.8, -9.786], [-4.668, 4.452, -9.78], [-6.165, 1.767, -9.753], [-4.597, -0.872, -9.737], [-1.577, 4.438, -9.689], [-6.145, -3.569, -7.904], [-1.524, -0.899, -7.898], [-4.624, 4.445, -7.882], [-3.079, 1.781, -7.881], [-6.158, 1.773, -7.868], [-4.619, -0.888, -7.86], [-1.543, 4.429, -7.831], [-1.538, 0.883, -7.263], [-3.071, -1.776, -7.25], [-6.15, -1.794, -7.243], [-6.154, 3.55, -7.244], [-4.614, 0.892, -7.243], [-3.09, 3.546, -7.234], [-1.538, 6.214, -7.229], [-1.538, 0.885, -5.36], [-3.083, 3.55, -5.344], [-6.152, -1.784, -5.35], [-1.537, 6.215, -5.342], [-3.072, -1.776, -5.353], [-4.615, 0.886, -5.349], [-6.153, 3.55, -5.35], [-6.153, -3.557, -4.724], [-1.54, 4.436, -4.724], [-4.613, -0.891, -4.726], [-6.15, 1.775, -4.722], [-1.538, -0.888, -4.724], [-3.077, 1.772, -4.725], [-4.616, 4.44, -4.723], [-6.152, -3.552, -2.836], [-1.538, 4.44, -2.836], [-4.614, -0.888, -2.836], [-6.152, 1.776, -2.836], [-1.538, -0.888, -2.836], [-3.076, 1.776, -2.836], [-4.614, 4.44, -2.836], [-4.614, -2.664, -2.205], [-6.152, 0.0, -2.205], [-3.076, 0.0, -2.205], [-4.614, 2.664, -2.205], [0.0, 0.0, -2.205], [-1.538, 2.664, -2.205], [-3.076, 5.327, -2.205], [-4.614, -2.664, -0.312], [-6.152, 0.0, -0.312], [-3.076, 0.0, -0.312], [-4.614, 2.664, -0.312], [0.0, 0.0, -0.312], [-1.538, 2.664, -0.312], [-3.076, 5.327, -0.312], [-6.152, -3.552, 0.312], [-1.538, 4.44, 0.312], [-4.614, -0.888, 0.312], [-6.152, 1.776, 0.312], [-1.538, -0.888, 0.312], [-3.076, 1.776, 0.312], [-4.614, 4.44, 0.312], [-6.152, -3.552, 2.199], [-1.538, 4.44, 2.199], [-4.614, -0.888, 2.199], [-6.152, 1.776, 2.199], [-1.538, -0.888, 2.199], [-3.076, 1.776, 2.199], [-4.614, 4.44, 2.199], [-1.538, 0.888, 2.83], [-3.076, 3.552, 2.83], [-6.152, -1.776, 2.83], [-1.538, 6.215, 2.83], [-3.076, -1.776, 2.83], [-4.614, 0.888, 2.83], [-6.152, 3.552, 2.83], [-1.536, 0.888, 4.728], [-3.073, 3.543, 4.724], [-6.148, -1.776, 4.727], [-1.542, 6.213, 4.73], [-3.074, -1.774, 4.722], [-4.608, 0.888, 4.727], [-6.152, 3.552, 4.72], [-6.151, -3.552, 5.349], [-1.539, 4.431, 5.348], [-4.608, -0.886, 5.351], [-6.15, 1.775, 5.337], [-1.544, -0.883, 5.357], [-3.07, 1.77, 5.364], [-4.609, 4.438, 5.334], [-4.603, 4.44, 7.208], [-6.146, 1.773, 7.216], [-4.609, -0.888, 7.244], [-1.539, 4.425, 7.238], [-1.55, -0.878, 7.256], [-6.144, -3.558, 7.244], [-3.066, 1.771, 7.278], [-4.592, -2.672, 7.848], [-6.157, -0.002, 7.846], [-3.075, 5.332, 7.859], [-4.618, 2.678, 7.845], [-1.529, 7.974, 7.862], [-1.515, 2.656, 7.895], [-3.093, -0.007, 7.931], [-6.178, -0.006, 9.72], [-4.57, -2.688, 9.723], [-3.071, 5.353, 9.729], [-7.659, 2.623, 9.753], [-4.628, 2.702, 9.739], [-1.487, 2.651, 9.84], [-3.138, -0.006, 9.87], [-6.018, -3.63, 10.372], [-1.556, 4.483, 10.376], [-6.119, 1.744, 10.388], [-3.115, 1.846, 10.377], [-4.561, 4.476, 10.417], [-4.756, -0.976, 10.46], [-1.517, -0.878, 10.504], [-1.353, 2.448, 12.21], [-3.333, 0.148, 12.214], [-3.014, -2.418, 12.744], [-5.917, 1.104, 12.735], [-1.78, 5.013, 12.737], [-5.123, -3.76, 12.798], [-4.047, 3.088, 12.963], [-0.85, -0.5, 13.128], [-5.409, -1.317, 13.189], [-2.413, 1.33, 14.137], [-6.278, 2.652, 14.519], [-1.577, 3.586, 14.536], [-3.206, -0.947, 14.577], [-3.175, 5.308, 15.079], [-4.702, 0.893, 15.12], [-6.291, -3.575, 15.16], [-0.874, -0.482, 15.856], [-3.957, 3.119, 15.822], [-5.486, -1.339, 15.868], [-7.019, 0.434, 16.469], [-2.414, 1.321, 16.58], [-3.95, -3.11, 16.442], [-1.64, 3.556, 17.21], [-3.19, -0.905, 17.231], [-6.264, 2.661, 17.176], [-3.178, 5.321, 17.893], [-4.735, 0.878, 17.93], [-6.263, -3.561, 17.951], [-0.908, -0.451, 18.612], [-3.936, 3.096, 18.53], [-5.486, -1.337, 18.616], [-2.415, 1.329, 19.408], [-3.945, -3.113, 19.266], [-7.034, 0.432, 19.281], [-3.187, -0.907, 20.084], [-6.26, 2.644, 19.926], [-1.642, 3.57, 20.031], [-3.174, 5.344, 20.616], [-4.74, 0.824, 20.664], [-6.228, -3.552, 20.64]]}}, {"contact_face": "(001)", "contact_strains_percent": [-2.9, -3.5], "area_angstrom2": 73.7, "formula": "C82Si143Ti32", "electron_barrier_eV": 1.41, "hole_barrier_eV": 1.73, "interface_energy_J_per_m2": 2.46, "rough_electron_barrier_at_the_opposite_face_eV": 1.52, "k_mesh": [4, 4, 1], "largest_force_eV_per_angstrom": 0.069, "relaxation_settled": true, "thickest_mixed_layer_angstrom": 0.0, "contact_atoms": 94, "contact_atoms_over_3.6_angstrom_from_the_semiconductors": 70, "structure_from_the_learned_potential": {"lattice_angstrom": [[9.227, 0.0, 0.0], [-4.614, 7.991, 0.0], [1.468, 0.084, 40.322]], "species": ["Si", "Si", "Si", "Si", "Si", "Si", "Si", "Ti", "Si", "Ti", "Ti", "Ti", "Ti", "Si", "Si", "Si", "Ti", "Ti", "Si", "Si", "Si", "Ti", "C", "C", "C", "C", "C", "C", "C", "C", "C", "Si", "Si", "Si", "Si", "Si", "Si", "Si", "Si", "Si", "C", "C", "C", "C", "C", "C", "C", "C", "C", "Si", "Si", "Si", "Si", "Si", "Si", "Si", "Si", "Si", "C", "C", "C", "C", "C", "C", "C", "C", "C", "Si", "Si", "Si", "Si", "Si", "Si", "Si", "Si", "Si", "C", "C", "C", "C", "C", "C", "C", "C", "C", "Si", "Si", "Si", "Si", "Si", "Si", "Si", "Si", "Si", "C", "C", "C", "C", "C", "C", "C", "C", "C", "Si", "Si", "Si", "Si", "Si", "Si", "Si", "Si", "Si", "C", "C", "C", "C", "C", "C", "C", "C", "C", "Si", "Si", "Si", "Si", "Si", "Si", "Si", "Si", "Si", "C", "C", "C", "C", "C", "C", "C", "C", "C", "Si", "Si", "Si", "Si", "Si", "Si", "Si", "Si", "Si", "C", "C", "C", "C", "C", "C", "C", "C", "C", "Si", "Si", "Si", "Si", "Si", "Si", "Si", "Si", "Si", "C", "C", "C", "C", "C", "C", "C", "C", "C", "Si", "Si", "Si", "Si", "Si", "Si", "Si", "Si", "Si", "C", "Si", "Ti", "Si", "Si", "Si", "Si", "Si", "Ti", "Ti", "Ti", "Si", "Si", "Ti", "Si", "Ti", "Si", "Si", "Si", "Si", "Si", "Ti", "Ti", "Si", "Si", "Ti", "Ti", "Ti", "Ti", "Si", "Si", "Si", "Si", "Si", "Si", "Si", "Si", "Ti", "Ti", "Ti", "Ti", "Si", "Si", "Si", "Si", "Si", "Si", "Si", "Si", "Ti", "Ti", "Ti", "Ti", "Si", "Si", "Si", "Si", "Si", "Si", "Si", "Si", "Ti", "Ti", "Ti", "Ti", "Si", "Si", "Si", "Si", "Si", "Si", "Si", "Si"], "cartesian_positions_angstrom": [[0.87, 3.018, -14.748], [3.128, 1.664, -14.604], [7.851, 1.625, -14.566], [0.917, 5.612, -14.504], [5.555, 3.067, -14.481], [3.217, 7.044, -14.456], [-1.382, 6.99, -14.424], [-1.369, 4.295, -14.404], [5.497, 5.617, -14.362], [0.936, 0.329, -14.38], [3.236, 4.281, -14.383], [5.464, 0.38, -14.342], [1.644, 2.624, -12.502], [4.264, 2.555, -12.409], [2.982, 0.375, -12.396], [-2.548, 5.071, -12.328], [6.922, 2.421, -12.335], [-0.17, 6.154, -12.294], [2.238, 5.245, -12.246], [-0.334, 0.768, -12.228], [2.011, 7.737, -12.21], [4.426, 6.323, -12.122], [6.113, 5.348, -10.484], [4.635, 2.64, -10.462], [-1.508, 7.971, -10.451], [3.076, 5.338, -10.418], [4.607, 7.985, -10.408], [1.537, 2.664, -10.364], [1.559, 7.97, -10.343], [7.662, 2.664, -10.34], [-0.017, 5.346, -10.324], [4.599, 4.406, -9.824], [-3.056, 7.127, -9.816], [3.067, 1.776, -9.803], [-1.536, 4.434, -9.784], [-0.008, 1.809, -9.775], [1.507, 4.428, -9.775], [6.157, 1.76, -9.726], [0.013, 7.1, -9.707], [3.077, 7.1, -9.705], [4.616, 4.432, -7.921], [-3.072, 7.1, -7.915], [3.085, 1.768, -7.897], [-1.556, 4.446, -7.879], [-0.003, 1.769, -7.873], [1.542, 4.442, -7.872], [6.139, 1.769, -7.851], [3.083, 7.097, -7.843], [-0.002, 7.113, -7.84], [3.075, 3.548, -7.26], [1.539, 0.888, -7.26], [-0.004, 3.552, -7.251], [4.625, 6.205, -7.255], [6.148, 3.552, -7.248], [-1.543, 6.213, -7.244], [7.694, 0.89, -7.23], [1.539, 6.207, -7.227], [4.605, 0.892, -7.222], [1.537, 6.215, -5.34], [4.612, 0.889, -5.337], [3.079, 3.55, -5.36], [4.62, 6.211, -5.359], [7.689, 0.888, -5.342], [6.148, 3.553, -5.352], [-1.541, 6.216, -5.35], [1.54, 0.886, -5.359], [-0.002, 3.553, -5.353], [3.079, 7.101, -4.724], [6.151, 1.777, -4.721], [4.613, 4.437, -4.724], [-3.075, 7.103, -4.724], [0.001, 1.776, -4.726], [-1.54, 4.439, -4.725], [-0.002, 7.103, -4.721], [3.074, 1.776, -4.723], [1.538, 4.437, -4.726], [3.076, 7.103, -2.836], [6.152, 1.776, -2.836], [4.614, 4.44, -2.836], [-3.076, 7.103, -2.836], [0.0, 1.776, -2.836], [-1.538, 4.44, -2.836], [0.0, 7.103, -2.836], [3.076, 1.776, -2.836], [1.538, 4.44, -2.836], [0.0, 0.0, -2.205], [7.69, 2.664, -2.205], [6.152, 5.327, -2.205], [-1.538, 7.991, -2.205], [1.538, 2.664, -2.205], [0.0, 5.327, -2.205], [1.538, 7.991, -2.205], [4.614, 2.664, -2.205], [3.076, 5.327, -2.205], [0.0, 0.0, -0.312], [7.69, 2.664, -0.312], [6.152, 5.327, -0.312], [-1.538, 7.991, -0.312], [1.538, 2.664, -0.312], [0.0, 5.327, -0.312], [1.538, 7.991, -0.312], [4.614, 2.664, -0.312], [3.076, 5.327, -0.312], [3.076, 7.103, 0.312], [6.152, 1.776, 0.312], [4.614, 4.44, 0.312], [-3.076, 7.103, 0.312], [0.0, 1.776, 0.312], [-1.538, 4.44, 0.312], [0.0, 7.103, 0.312], [3.076, 1.776, 0.312], [1.538, 4.44, 0.312], [3.076, 7.103, 2.199], [6.152, 1.776, 2.199], [4.614, 4.44, 2.199], [-3.076, 7.103, 2.199], [0.0, 1.776, 2.199], [-1.538, 4.44, 2.199], [0.0, 7.103, 2.199], [3.076, 1.776, 2.199], [1.538, 4.44, 2.199], [1.538, 6.215, 2.83], [4.614, 0.888, 2.83], [3.076, 3.552, 2.83], [4.614, 6.215, 2.83], [7.69, 0.888, 2.83], [6.152, 3.552, 2.83], [-1.538, 6.215, 2.83], [1.538, 0.888, 2.83], [0.0, 3.552, 2.83], [1.543, 6.221, 4.729], [4.615, 0.887, 4.722], [3.077, 3.554, 4.723], [4.614, 6.215, 4.732], [7.69, 0.888, 4.728], [6.151, 3.551, 4.727], [-1.54, 6.22, 4.731], [1.537, 0.889, 4.726], [0.002, 3.55, 4.727], [3.081, 7.109, 5.36], [6.15, 1.773, 5.348], [4.614, 4.438, 5.352], [-3.081, 7.109, 5.353], [-0.002, 1.771, 5.35], [-1.537, 4.44, 5.344], [0.003, 7.104, 5.35], [3.079, 1.776, 5.337], [1.539, 4.444, 5.341], [1.541, 4.448, 7.225], [3.081, 1.775, 7.22], [-1.536, 4.441, 7.23], [6.149, 1.768, 7.24], [0.006, 7.103, 7.242], [-0.004, 1.769, 7.248], [4.614, 4.436, 7.248], [-3.084, 7.116, 7.255], [3.087, 7.116, 7.27], [1.542, 2.669, 7.832], [7.681, 2.666, 7.862], [-1.532, 7.995, 7.856], [-3.069, 5.333, 7.859], [0.001, 5.325, 7.871], [4.614, 2.651, 7.868], [3.072, 5.333, 7.87], [1.538, 7.99, 7.891], [0.003, 0.011, 7.923], [1.536, 2.672, 9.694], [7.67, 2.662, 9.745], [-3.075, 5.337, 9.742], [-1.525, 7.995, 9.743], [-0.001, 5.314, 9.771], [3.08, 5.332, 9.763], [4.606, 2.645, 9.777], [1.534, 7.982, 9.802], [0.012, 0.017, 9.943], [4.622, 4.431, 10.323], [3.036, 1.777, 10.368], [1.525, 4.414, 10.406], [-1.53, 4.428, 10.423], [0.004, 1.874, 10.402], [-3.008, 7.089, 10.409], [-0.013, 7.08, 10.431], [6.152, 1.769, 10.436], [3.049, 7.082, 10.459], [4.661, 4.401, 12.126], [-0.02, 3.104, 12.689], [0.056, 0.412, 12.7], [2.443, 1.699, 12.737], [0.123, 5.738, 12.82], [-2.277, 7.08, 12.793], [6.945, 1.736, 12.832], [2.378, 7.082, 12.87], [4.684, 0.363, 12.896], [2.428, 4.416, 12.92], [-2.32, 4.409, 12.948], [4.768, 5.903, 13.133], [4.566, 2.899, 13.139], [1.219, 2.417, 14.953], [-3.426, 7.72, 15.008], [-1.103, 6.4, 15.022], [8.157, 1.132, 15.013], [-1.078, 3.686, 15.059], [1.205, 5.116, 15.068], [3.533, 1.099, 15.057], [1.204, 7.679, 15.076], [3.494, 6.428, 15.124], [5.859, 2.386, 15.119], [3.5, 3.745, 15.14], [5.844, 5.083, 15.152], [2.366, 0.407, 17.209], [0.06, 4.403, 17.235], [6.991, 0.411, 17.215], [4.671, 4.405, 17.262], [2.336, 3.097, 17.216], [0.054, 7.108, 17.217], [6.995, 3.129, 17.232], [4.687, 7.125, 17.239], [2.358, 5.675, 17.251], [4.668, 1.685, 17.23], [-2.222, 5.707, 17.241], [0.077, 1.696, 17.183], [1.212, 6.405, 19.391], [3.525, 2.408, 19.366], [-3.394, 6.403, 19.39], [-1.085, 2.405, 19.367], [1.218, 3.692, 19.383], [-1.094, 7.69, 19.378], [5.842, 3.692, 19.384], [3.522, 7.69, 19.384], [1.209, 1.118, 19.367], [-1.088, 5.123, 19.398], [5.832, 1.119, 19.377], [3.521, 5.125, 19.398], [0.069, 0.406, 21.548], [-2.248, 4.404, 21.544], [4.687, 0.402, 21.536], [2.366, 4.406, 21.536], [0.046, 3.13, 21.502], [-2.233, 7.106, 21.556], [4.688, 3.106, 21.51], [2.371, 7.112, 21.55], [0.053, 5.698, 21.557], [2.384, 1.686, 21.492], [4.685, 5.683, 21.551], [6.987, 1.688, 21.522], [-1.091, 6.397, 23.748], [1.203, 2.388, 23.587], [3.532, 6.398, 23.7], [5.843, 2.416, 23.675], [-1.058, 3.696, 23.692], [-3.386, 7.68, 23.727], [3.581, 3.714, 23.641], [1.229, 7.702, 23.739], [8.104, 1.107, 23.716], [5.83, 5.124, 23.727], [3.491, 1.103, 23.664], [1.21, 5.115, 23.702]]}, "structure_relaxed_in_r2scan": {"lattice_angstrom": [[9.227, 0.0, 0.0], [-4.614, 7.991, 0.0], [1.476, 0.037, 40.339]], "species": ["Si", "Si", "Si", "Si", "Si", "Si", "Si", "Ti", "Si", "Ti", "Ti", "Ti", "Ti", "Si", "Si", "Si", "Ti", "Ti", "Si", "Si", "Si", "Ti", "C", "C", "C", "C", "C", "C", "C", "C", "C", "Si", "Si", "Si", "Si", "Si", "Si", "Si", "Si", "Si", "C", "C", "C", "C", "C", "C", "C", "C", "C", "Si", "Si", "Si", "Si", "Si", "Si", "Si", "Si", "Si", "C", "C", "C", "C", "C", "C", "C", "C", "C", "Si", "Si", "Si", "Si", "Si", "Si", "Si", "Si", "Si", "C", "C", "C", "C", "C", "C", "C", "C", "C", "Si", "Si", "Si", "Si", "Si", "Si", "Si", "Si", "Si", "C", "C", "C", "C", "C", "C", "C", "C", "C", "Si", "Si", "Si", "Si", "Si", "Si", "Si", "Si", "Si", "C", "C", "C", "C", "C", "C", "C", "C", "C", "Si", "Si", "Si", "Si", "Si", "Si", "Si", "Si", "Si", "C", "C", "C", "C", "C", "C", "C", "C", "C", "Si", "Si", "Si", "Si", "Si", "Si", "Si", "Si", "Si", "C", "C", "C", "C", "C", "C", "C", "C", "C", "Si", "Si", "Si", "Si", "Si", "Si", "Si", "Si", "Si", "C", "C", "C", "C", "C", "C", "C", "C", "C", "Si", "Si", "Si", "Si", "Si", "Si", "Si", "Si", "Si", "C", "Si", "Ti", "Si", "Si", "Si", "Si", "Si", "Ti", "Ti", "Ti", "Si", "Si", "Ti", "Si", "Ti", "Si", "Si", "Si", "Si", "Si", "Ti", "Ti", "Si", "Si", "Ti", "Ti", "Ti", "Ti", "Si", "Si", "Si", "Si", "Si", "Si", "Si", "Si", "Ti", "Ti", "Ti", "Ti", "Si", "Si", "Si", "Si", "Si", "Si", "Si", "Si", "Ti", "Ti", "Ti", "Ti", "Si", "Si", "Si", "Si", "Si", "Si", "Si", "Si", "Ti", "Ti", "Ti", "Ti", "Si", "Si", "Si", "Si", "Si", "Si", "Si", "Si"], "cartesian_positions_angstrom": [[0.852, 3.036, -14.748], [3.139, 1.684, -14.615], [7.899, 1.661, -14.558], [0.939, 5.597, -14.47], [5.548, 3.121, -14.461], [3.225, 7.07, -14.418], [-1.381, 7.003, -14.394], [-1.382, 4.323, -14.413], [5.496, 5.633, -14.371], [0.959, 0.364, -14.35], [3.245, 4.283, -14.376], [5.454, 0.435, -14.308], [1.6, 2.664, -12.522], [4.255, 2.513, -12.434], [3.0, 0.384, -12.409], [-2.556, 5.057, -12.338], [6.972, 2.439, -12.346], [-0.148, 6.11, -12.279], [2.256, 5.21, -12.234], [-0.309, 0.795, -12.205], [2.03, 7.747, -12.225], [4.434, 6.349, -12.128], [6.123, 5.354, -10.491], [4.632, 2.634, -10.483], [-1.506, 7.974, -10.462], [3.08, 5.345, -10.409], [4.604, 7.987, -10.393], [1.529, 2.663, -10.355], [1.558, 7.964, -10.345], [7.656, 2.67, -10.325], [-0.021, 5.349, -10.302], [4.604, 4.402, -9.836], [-3.052, 7.132, -9.813], [3.059, 1.782, -9.808], [-1.537, 4.437, -9.778], [-0.011, 1.813, -9.766], [1.505, 4.426, -9.774], [6.156, 1.765, -9.735], [0.009, 7.098, -9.704], [3.074, 7.103, -9.697], [4.618, 4.429, -7.924], [-3.068, 7.101, -7.91], [3.088, 1.765, -7.897], [-1.556, 4.446, -7.874], [-0.006, 1.769, -7.866], [1.543, 4.443, -7.87], [6.137, 1.764, -7.855], [3.082, 7.096, -7.837], [0.0, 7.115, -7.838], [3.075, 3.546, -7.263], [1.538, 0.889, -7.259], [-0.003, 3.552, -7.251], [4.627, 6.203, -7.258], [6.149, 3.548, -7.249], [-1.541, 6.212, -7.241], [7.692, 0.89, -7.229], [1.538, 6.206, -7.225], [4.607, 0.89, -7.22], [1.537, 6.214, -5.338], [4.612, 0.888, -5.335], [3.08, 3.548, -5.36], [4.621, 6.208, -5.359], [7.687, 0.886, -5.34], [6.148, 3.549, -5.352], [-1.54, 6.216, -5.348], [1.541, 0.884, -5.358], [-0.002, 3.552, -5.352], [3.079, 7.1, -4.725], [6.15, 1.776, -4.72], [4.614, 4.436, -4.726], [-3.074, 7.102, -4.725], [0.001, 1.775, -4.728], [-1.54, 4.439, -4.726], [-0.002, 7.103, -4.72], [3.075, 1.775, -4.724], [1.539, 4.436, -4.727], [3.076, 7.103, -2.836], [6.152, 1.776, -2.836], [4.614, 4.44, -2.836], [-3.076, 7.103, -2.836], [0.0, 1.776, -2.836], [-1.538, 4.44, -2.836], [0.0, 7.103, -2.836], [3.076, 1.776, -2.836], [1.538, 4.44, -2.836], [0.0, 0.0, -2.205], [7.69, 2.664, -2.205], [6.152, 5.327, -2.205], [-1.538, 7.991, -2.205], [1.538, 2.664, -2.205], [0.0, 5.327, -2.205], [1.538, 7.991, -2.205], [4.614, 2.664, -2.205], [3.076, 5.327, -2.205], [0.0, 0.0, -0.312], [7.69, 2.664, -0.312], [6.152, 5.327, -0.312], [-1.538, 7.991, -0.312], [1.538, 2.664, -0.312], [0.0, 5.327, -0.312], [1.538, 7.991, -0.312], [4.614, 2.664, -0.312], [3.076, 5.327, -0.312], [3.076, 7.103, 0.312], [6.152, 1.776, 0.312], [4.614, 4.44, 0.312], [-3.076, 7.103, 0.312], [0.0, 1.776, 0.312], [-1.538, 4.44, 0.312], [0.0, 7.103, 0.312], [3.076, 1.776, 0.312], [1.538, 4.44, 0.312], [3.076, 7.103, 2.199], [6.152, 1.776, 2.199], [4.614, 4.44, 2.199], [-3.076, 7.103, 2.199], [0.0, 1.776, 2.199], [-1.538, 4.44, 2.199], [0.0, 7.103, 2.199], [3.076, 1.776, 2.199], [1.538, 4.44, 2.199], [1.538, 6.215, 2.83], [4.614, 0.888, 2.83], [3.076, 3.552, 2.83], [4.614, 6.215, 2.83], [7.69, 0.888, 2.83], [6.152, 3.552, 2.83], [-1.538, 6.215, 2.83], [1.538, 0.888, 2.83], [0.0, 3.552, 2.83], [1.534, 6.229, 4.725], [4.609, 0.894, 4.722], [3.068, 3.562, 4.72], [4.606, 6.223, 4.727], [7.681, 0.894, 4.724], [6.148, 3.558, 4.727], [-1.545, 6.225, 4.73], [1.53, 0.898, 4.72], [-0.006, 3.558, 4.725], [3.072, 7.116, 5.354], [6.144, 1.782, 5.349], [4.606, 4.444, 5.346], [-3.089, 7.118, 5.344], [-0.011, 1.78, 5.342], [-1.542, 4.449, 5.351], [-0.005, 7.112, 5.352], [3.071, 1.787, 5.334], [1.529, 4.455, 5.341], [1.523, 4.467, 7.223], [3.065, 1.793, 7.214], [-1.546, 4.459, 7.24], [6.139, 1.784, 7.243], [-0.009, 7.119, 7.246], [-0.02, 1.786, 7.235], [4.602, 4.447, 7.235], [-3.097, 7.13, 7.236], [3.069, 7.125, 7.258], [1.521, 2.69, 7.82], [7.671, 2.684, 7.868], [-1.552, 8.014, 7.846], [-3.087, 5.353, 7.848], [-0.011, 5.347, 7.895], [4.6, 2.665, 7.864], [3.061, 5.343, 7.86], [1.524, 8.004, 7.888], [-0.014, 0.024, 7.895], [1.51, 2.702, 9.67], [7.664, 2.697, 9.759], [-3.101, 5.372, 9.722], [-1.56, 8.027, 9.722], [-0.012, 5.354, 9.808], [3.072, 5.346, 9.749], [4.589, 2.656, 9.778], [1.524, 8.003, 9.805], [-0.02, 0.041, 9.905], [4.615, 4.449, 10.326], [2.992, 1.801, 10.348], [1.536, 4.429, 10.427], [-1.574, 4.487, 10.444], [0.002, 1.893, 10.397], [-3.041, 7.124, 10.381], [-0.053, 7.138, 10.468], [6.153, 1.789, 10.422], [3.033, 7.089, 10.447], [4.691, 4.376, 12.133], [-0.037, 3.042, 12.744], [0.114, 0.403, 12.711], [2.515, 1.636, 12.701], [0.227, 5.677, 12.964], [-2.208, 7.037, 12.753], [6.952, 1.647, 12.87], [2.421, 7.077, 12.887], [4.71, 0.283, 13.005], [2.508, 4.397, 12.967], [-2.319, 4.319, 12.988], [4.826, 5.856, 13.178], [4.595, 2.877, 13.172], [1.25, 2.36, 14.947], [-3.393, 7.672, 15.01], [-1.062, 6.379, 15.058], [8.184, 1.088, 15.028], [-1.029, 3.663, 15.101], [1.242, 5.037, 15.122], [3.555, 1.068, 15.114], [1.256, 7.623, 15.14], [3.523, 6.373, 15.153], [5.899, 2.346, 15.146], [3.558, 3.688, 15.183], [5.85, 5.056, 15.197], [2.384, 0.368, 17.238], [0.084, 4.373, 17.277], [7.022, 0.386, 17.25], [4.693, 4.374, 17.314], [2.361, 3.062, 17.237], [0.087, 7.064, 17.249], [7.023, 3.103, 17.264], [4.709, 7.084, 17.266], [2.384, 5.65, 17.294], [4.692, 1.669, 17.264], [-2.197, 5.678, 17.274], [0.104, 1.673, 17.193], [1.235, 6.383, 19.425], [3.548, 2.384, 19.392], [-3.37, 6.379, 19.424], [-1.062, 2.374, 19.385], [1.238, 3.679, 19.406], [-1.071, 7.676, 19.414], [5.863, 3.677, 19.426], [3.546, 7.662, 19.419], [1.235, 1.084, 19.392], [-1.062, 5.076, 19.431], [5.858, 1.087, 19.406], [3.543, 5.087, 19.433], [0.092, 0.389, 21.573], [-2.23, 4.383, 21.574], [4.709, 0.383, 21.562], [2.379, 4.388, 21.554], [0.063, 3.1, 21.509], [-2.207, 7.084, 21.582], [4.705, 3.071, 21.536], [2.39, 7.091, 21.584], [0.071, 5.684, 21.578], [2.401, 1.68, 21.503], [4.701, 5.677, 21.577], [7.008, 1.681, 21.542], [-1.07, 6.372, 23.782], [1.216, 2.371, 23.583], [3.551, 6.375, 23.734], [5.869, 2.398, 23.686], [-1.039, 3.667, 23.706], [-3.376, 7.67, 23.761], [3.58, 3.704, 23.659], [1.242, 7.676, 23.776], [8.13, 1.08, 23.742], [5.846, 5.102, 23.751], [3.508, 1.07, 23.685], [1.238, 5.08, 23.719]]}}], "notes_on_the_results": {"notes": ["the search could add or remove atoms at the chemical potentials given, as if from a reservoir, and the interface energy includes what that gained; had the two crystals been their only source, with pure elements left over, the same cells would give 2.52 J/m², or less if those elements reacted in turn"]}, "run_times": ["structure search with the learned potential PET-MAD, 3 runs (181 to 257 atoms): 595 to 985 s each on 16 vCPUs (AMD EPYC, Intel Xeon).", "r²SCAN relaxation in our DFT code, 3 runs (181 to 257 atoms): 196 to 215 s each on 16 vCPUs (AMD EPYC).", "r²SCAN single point in our DFT code (199 atoms): 706 s on 16 vCPUs (AMD EPYC).", "r²SCAN single point in our DFT code, 2 runs (181 to 257 atoms): 108 to 722 s each on 16 vCPUs (Intel Xeon)."]}